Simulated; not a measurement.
{"formula": "CuGaO2", "space_group": "P6_3/mmc", "property": "lattice thermal conductivity", "of": {"temperature_K": 300}, "method": {"name": "the phonons' Boltzmann equation with three-phonon, four-phonon and isotope scattering, and wave-like tunnelling between branches, on forces from r²SCAN", "program": "The DFT code, phono3py 4.13 and FourPhonon 1.3, with our own scripts for the force constants", "known_error": "In our test of r²SCAN near 300 K on 44 crystals that are bonded in three dimensions, it lay typically 13% above single crystals' measured values and 50% above polycrystals', and one in ten was off by a factor of 2."}, "notes": ["The conductivity is a mean over directions, for the perfect lattice as it is at 0 K, whether or not that survives to this temperature.", "The force constants were fitted to the forces in 78 randomly displaced supercells, with Born charges found by perturbation theory with r²SCAN.", "The strongest bonds set the cubic forces' share, which says little of a loosely held atom.", "The carriers' medians are weighted by the heat that each mode carries, and that of the free path needn't be the product of the other two. These medians follow whichever modes still carry the heat, so more scattering can raise them.", "Branches are counted from the lowest at each wavevector.", "The phonons' mesh has 1,445 wavevectors, and a listed mode's share of the heat is that of all its equivalent wavevectors together. The modes nearest Γ also stand for the longer waves that the mesh misses, so their shares, and those of the lowest frequencies, depend on the mesh.", "Tunnelling between branches is in the conductivity, and is left out of the shares of the heat and of the medians.", "The grains' walls are taken to scatter every phonon. The values by axis within one grain include tunnelling.", "The crystal is taken as perfectly ordered, and any mixing of its elements on one kind of site, as in a solid solution, would usually lower the conductivity, and greatly if their masses differ widely.", "Wavevectors q are in the reciprocal axes of the conventional cell.", "The remaining notes are on the crystal's structure and ground state.", "r²SCAN puts Cu's and Ag's filled d levels too high, so such a compound's gap is typically 0.8 to 1.5 eV too narrow, and can close."], "caution": "Some of these results are doubtful; see the notes after them.", "values": {"conductivity_W_per_m_K": 32, "conductivity_by_axis_W_per_m_K": {"a": 24, "b": 24, "c": 47}, "isotopically_pure_conductivity_W_per_m_K": 32, "conductivity_in_100_nm_grains_W_per_m_K": 14, "conductivity_by_axis_within_one_100_nm_grain_W_per_m_K": {"a": 12, "b": 12, "c": 20}, "frequency_below_which_heat_is_carried_in_100_nm_grains_cm-1": {"50%": 129, "90%": 294}, "percent_of_heat_by_the_lowest_three_branches_in_100_nm_grains": 26, "lattice_thermal_diffusivity_mm2_per_s": 11, "isochoric_heat_capacity_MJ_per_m3_K": 2.93, "heat_carriers": {"median_free_path_nm": 150, "median_speed_km_per_s": 3.8, "median_lifetime_ps": 31, "percent_of_heat_capacity_that_carries_half_the_heat": 0.77}, "frequency_below_which_heat_is_carried_cm-1": {"50%": 64, "90%": 200}, "percent_of_heat_by_frequency_cm-1": {"0 to 50": 26, "50 to 100": 36, "100 to 150": 17, "150 to 200": 11, "200 to 250": 4, "250 to 300": 1, "over 300": 4}, "percent_of_heat_by_branch": {"1": 21, "2": 17, "3": 8, "4": 11, "5": 18, "6": 3, "7 to 24": 22}, "modes_that_carry_the_most_heat": [{"branch": 4, "at": "q = (1/17, 0, 1/5)", "equivalent_wavevectors": 12, "frequency_cm-1": 62, "speed_km_per_s": 7.0, "lifetime_ps": 66, "percent_of_heat": 6.4}, {"branch": 1, "at": "q = (1/17, 0, 0)", "equivalent_wavevectors": 6, "frequency_cm-1": 18, "speed_km_per_s": 2.4, "lifetime_ps": 750, "percent_of_heat": 5.4}, {"branch": 5, "at": "q = (0, 0, 1/5)", "equivalent_wavevectors": 2, "frequency_cm-1": 53, "speed_km_per_s": 9.0, "lifetime_ps": 150, "percent_of_heat": 3.9}, {"branch": 2, "at": "q = (1/17, 0, 1/5)", "equivalent_wavevectors": 12, "frequency_cm-1": 42, "speed_km_per_s": 4.1, "lifetime_ps": 110, "percent_of_heat": 3.8}, {"branch": 3, "at": "q = (1/17, 0, 0)", "equivalent_wavevectors": 6, "frequency_cm-1": 47, "speed_km_per_s": 5.7, "lifetime_ps": 78, "percent_of_heat": 3.0}, {"branch": 2, "at": "q = (1/17, 1/17, 1/5)", "equivalent_wavevectors": 12, "frequency_cm-1": 53, "speed_km_per_s": 4.9, "lifetime_ps": 74, "percent_of_heat": 2.9}, {"branch": 5, "at": "q = (1/17, 0, 2/5)", "equivalent_wavevectors": 12, "frequency_cm-1": 107, "speed_km_per_s": 8.3, "lifetime_ps": 26, "percent_of_heat": 2.5}, {"branch": 1, "at": "q = (0, 0, 1/5)", "equivalent_wavevectors": 2, "frequency_cm-1": 14, "speed_km_per_s": 2.4, "lifetime_ps": 1400, "percent_of_heat": 2.5}], "heat_capacity_weighted_anharmonic_linewidth_percent_of_frequency": 1.6, "cubic_forces_at_classical_thermal_displacements_percent_of_harmonic": 17, "four_phonon_percent_of_heat_carrying_phonons_scattering": 9, "tunnelling_percent_of_conductivity": 1}, "structure": {"cell": {"a": 2.966, "c": 11.432}, "sites": [["Cu", "2c", "1/3", "2/3", 0.25], ["Ga", "2a", 0, 0, 0], ["O", "4f", "1/3", "2/3", 0.0882]], "relaxed_in": "r²SCAN", "starting_structure": "a calculated one from the Alexandria database"}, "ground_state": {"method": "r²SCAN", "program": "dft", "energy_above_hull_meV_per_atom": 0, "magnetic_order": "none"}, "notes_on_the_results": {"notes": ["The conductivity would be 12% higher without four-phonon scattering, and unchanged in the relaxation-time approximation.", "Our own correction for the longest sound waves, which phono3py's mesh samples poorly, gives 12% of the conductivity.", "By the fitted force constants, the lowest optical mode at Γ is 55 cm⁻¹, moving the atoms mostly perpendicular to c, with 72% of its kinetic energy on Ga and 28% on O; and the lowest mode of the waves that double the cell, at A, is 34 cm⁻¹, moving the atoms mostly perpendicular to c, with 50% of its kinetic energy on Ga, 28% on Cu and 22% on O. Under 40 cm⁻¹ the fit can be off by tens of cm⁻¹, and can hide a weak instability. A mode can be low because its atoms are heavy, so these shares needn't show which atom is held most loosely.", "A separate calculation of its harmonic spectrum, by frozen waves, found no imaginary mode at its own wavevectors."]}, "run_times": {"this_property": ["Drawing of randomly displaced supercells: 1 s on 4 vCPUs (AMD EPYC).", "r²SCAN single point, 44 runs: from 11 s to 21 s (both of those: 40 atoms, 24 k-points) on 16 vCPUs (AMD EPYC), summing to 11 min.", "r²SCAN single point, 38 runs: from 22 s (24 atoms, 32 k-points) to 39 s (32 atoms, 24 k-points) on 4 vCPUs (AMD EPYC), summing to 19 min.", "r²SCAN DFPT permittivity and Born charges with their ground state (8 atoms, 243 k-points, further k-points of its own for the field's response): 27 s on 4 vCPUs (AMD EPYC).", "phono3py and FourPhonon, phonon Boltzmann transport with three-phonon scattering and randomly sampled four-phonon processes, after a fit of force constants to given forces (8 atoms, 1,445 three-phonon q-points): 4.6 min on 16 vCPUs (AMD EPYC).", "Together these used 5.5 vCPU-hours."]}}